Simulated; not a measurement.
{"formula": "Tl2Zn2PuTe4", "space_group": "C2/m", "property": "relaxed structure and formation energy", "method": {"name": "r²SCAN+rVV10", "program": "dft", "known_error": "On compounds of Pa to Cm in our tests, with or without rVV10, it missed over 50 measured formation enthalpies by 0.07 to 0.08 eV per atom and 147 volumes by 2.2% on average."}, "notes": ["A learned potential took the relaxation's first steps, and DFT finished it. No distortion of lower symmetry was looked for, except any that an order of spins or orbitals brings, so the crystal may be unstable against one.", "The values with spin–orbit coupling rest on a further run, with no atom moved and the spins started along c. All the others leave it out. With Pa to Cm we haven't tested the coupling's effect on the formation energy against measurement, and it can differ much between functionals and between programs.", "The hull is built from a list of measured and predicted phases of these elements, in the same method. Most of those were relaxed by a learned potential and then loosely by DFT, which in a few left the potential's cell as it was.", "In our tests the cohesive energies of Th to Cm missed by up to 1 eV per atom.", "Without spin–orbit coupling, which lowers free atoms of Tl, Pb, Bi and Po, the cohesive energy is too high.", "The density takes Pu's mass number as 244.", "The states at the Fermi level are averaged over about 0.1 eV.", "A label such as Te1 counts that element's sites, in the structure's order.", "Our list of phases has no other structure of this formula, so none was compared.", "A partly filled 5f shell has several states in r²SCAN, and a calculation can end in one that is up to 0.1 eV per atom above the lowest, with another gap and another ranking of the magnetic orders. In our tests, r²SCAN's volumes for metals with moments on plutonium ran from 6% too small to 10% too large.", "The moments on plutonium are the spins alone, without the orbital moment, which opposes the spin and is usually as large or larger. The real moments on plutonium, and their order, may be quite different, and in many such metals they vanish. With five 5f electrons plutonium's real moment is about 1 μB at most, and with six it is zero, so a larger spin here doesn't mean a larger real moment.", "Plutonium has no stable isotope, so this crystal is radioactive.", "DFT can miss strong correlation in the 5f bands of plutonium, so the real states at the Fermi level may be quite different.", "r²SCAN+rVV10 can give a metal moments that are too large, or that the real one lacks, and can choose the wrong order."], "caution": "Some of these results are doubtful; see the notes after them.", "structure": {"cell": {"a": 16.096, "b": 4.294, "c": 8.453, "beta": 107.35}, "sites": [["Tl", "4i", 0.1275, 0, 0.5449], ["Zn", "4i", 0.3305, 0, 0.0193], ["Pu", "2a", 0, 0, 0], ["Te", "4i", 0.2077, 0, 0.1841], ["Te", "4i", 0.4804, 0, 0.2579]], "relaxed_in": "r²SCAN+rVV10", "before_relaxation": {"source": "a calculated one from the Alexandria database", "space_group": "C2/m", "cell": {"a": 16.171, "b": 4.375, "c": 8.483, "beta": 106.68}, "sites": [["Tl", "4i", 0.1273, 0, 0.5504], ["Zn", "4i", 0.332, 0, 0.018], ["Pu", "2a", 0, 0, 0], ["Te", "4i", 0.2064, 0, 0.1829], ["Te", "4i", 0.4831, 0, 0.255]]}}, "values": {"formation_energy_eV_per_atom": -0.624, "energy_above_hull_meV_per_atom": 75, "cohesive_energy_eV_per_atom": 3.05, "band_gap_eV": 0.0, "states_at_fermi_level_per_eV_per_atom": 0.39, "unenhanced_sommerfeld_coefficient_mJ_per_K2_per_mol_of_atoms": 0.91, "density_g_per_cm3": 7.71, "volume_Å3_per_atom": 30.98, "magnetic_order": "antiferromagnetic", "kind_of_order_is_decided_in_this_method": false, "net_moment_μB_per_formula_unit": 0.0, "formation_energy_with_spin_orbit_eV_per_atom": -0.577, "band_gap_with_spin_orbit_eV": 0.0, "states_at_fermi_level_with_spin_orbit_per_eV_per_atom": 0.46, "dimensions_of_bonding": 3, "is_polar": false, "nearest_neighbours_Å": {"Zn–Te": 2.64, "Pu–Te": 3.14, "Tl–Te": 3.48}, "neighbours": {"Tl": "7 Te at 3.48 to 3.65 Å", "Zn": "4 Te (1 at 2.64, 2 at 2.70 and 1 at 2.74 Å), 2 Zn at 3.31 Å and 2 Pu at 3.51 Å [ZnTe₄ tetrahedron, angles 104 to 118°]", "Pu": "6 Te (4 at 3.14 and 2 at 3.24 Å) and 4 Zn at 3.51 Å [PuTe₆ octahedron, angles 86 to 94°]", "Te1": "3 Zn (2 at 2.70 and 1 at 2.74 Å), 1 Pu at 3.24 Å and 3 Tl (2 at 3.64 and 1 at 3.65 Å)", "Te2": "1 Zn at 2.64 Å, 2 Pu at 3.14 Å and 4 Tl (2 at 3.48 and 2 at 3.56 Å)"}, "shortest_distances_of_other_pairs_Å": {"Tl–Tl": 3.94}, "lowest_mixture_of_other_formulas": [{"formula": "ZnTe", "space_group": "F-43m", "share_of_atoms": 0.444, "formation_energy_eV_per_atom": -0.534, "structure_is_from": "the Materials Project"}, {"formula": "Pu3Te4", "space_group": "I-43d", "share_of_atoms": 0.259, "formation_energy_eV_per_atom": -1.486, "structure_is_by_analogy": true}, {"formula": "Tl2Te", "space_group": "C2/c", "share_of_atoms": 0.222, "formation_energy_eV_per_atom": -0.342, "structure_is_from": "the Materials Project"}, {"formula": "Tl", "share_of_atoms": 0.074}], "energy_above_that_mixture_meV_per_atom": 75}, "notes_on_the_results": {"notes": ["Through its 7 Te, Tl shares faces with 3 Tl and 1 Pu, edges with 4 Tl, 3 Zn and 1 Pu, and corners with 7 Zn and 6 Pu. Through its 4 Te, Zn shares edges with 3 Tl, 2 Zn and 2 Pu, and corners with 7 Tl, 2 Zn (Zn–Te–Zn 105°) and 1 Pu. Through its 6 Te, Pu shares faces with 2 Tl, edges with 2 Tl, 4 Zn and 2 Pu, and corners with 12 Tl and 2 Zn.", "The formation energy is relative to hcp Tl, hcp Zn, distorted δ-Pu (not its usual form, antiferromagnetic in r²SCAN+rVV10, unlike the real metal) and trigonal Te.", "The magnetic order is undecided, since the lowest states are too close to rank with confidence."]}, "run_times": {"relaxation_and_ground_state": ["The learned potential PET-OMat, first guess at the structure, which DFT may not use (9 atoms): 11 s on 4 vCPUs (AMD EPYC).", "r²SCAN+rVV10 single point (9 atoms, 36 k-points, spin-polarised): 2.6 min on 4 vCPUs (AMD EPYC).", "r²SCAN+rVV10 single point, 9 runs (spin-polarised): from 15 s (9 atoms, 135 k-points, light settings) to 2.9 min (18 atoms, 196 k-points) on 16 vCPUs, summing to 10 min.", "r²SCAN+rVV10 single point (18 atoms, 168 k-points, spin-polarised): 6.2 min on 32 vCPUs (AMD EPYC).", "r²SCAN+rVV10 relaxation, 5 runs (spin-polarised): from 1.7 min (9 atoms, 384 k-points, 2 steps) to 51 min (18 atoms, 196 k-points, 5 steps) on 16 vCPUs, summing to 64 min.", "r²SCAN+rVV10 relaxation, 2 runs (18 atoms, spin-polarised): 14 min (72 k-points, 6 steps) and 15 min (168 k-points, 4 steps) on 32 vCPUs (AMD EPYC).", "r²SCAN+rVV10 relaxation, with its SCF unconverged (18 atoms, 72 k-points, spin-polarised): 2.8 min on 16 vCPUs (AMD EPYC).", "r²SCAN+rVV10 single point with band energies (18 atoms, 196 k-points, bands at 141 k-points, spin-polarised): 10 min on 16 vCPUs (Intel Xeon).", "r²SCAN+rVV10 single point with density of states (18 atoms, 40 k-points, 320-point k-mesh for the density of states, spin-polarised): 2.9 min on 16 vCPUs (Intel Xeon).", "r²SCAN+rVV10+SOC single point with density of states (18 atoms, 40 k-points, 320-point k-mesh for the density of states): 42 min on 16 vCPUs (Intel Xeon).", "Together these used 54 vCPU-hours."]}}